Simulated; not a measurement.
{"material": "Hf0.5Zr0.5O2 with Ba on 3.12% of the cation sites and Ta on 6.25% of the cation sites, stress-free", "wanted": "its permittivity, stiffness and piezoelectric constants", "series": ["Hf0.5Zr0.5O2 with 1 X on cation sites and 2 Ta on cation sites, in a cell of 32 formula units, stress-free: the element X changes", "Fluorite oxides with 1 Ba on cation sites and 2 Ta on cation sites, in a cell of 32 formula units, stress-free: the host changes", "Hf0.5Zr0.5O2 with n Ba on cation sites and 2n Ta on cation sites, in a cell of 32 formula units, stress-free: the number n changes"], "method": "Plane-wave PAW DFT in our DFT code, at 0 K, in a neutral periodic cell of 32 formula units, Zr15Hf14Ta2BaO64, with a smooth cutoff centred at 570 eV (510 in HSE06). Structures were searched with the learned potential PET-MAD, and relaxed on the forces of r²SCAN+rVV10. The cations are in one fixed quasi-random arrangement. The search for the tetragonal phase leans against forms in which Hf and Zr lose their eighth bond, so such a form can lie lower. The cell's edges are relaxed and its angles held, but for the monoclinic one. Values in r²SCAN, PBEsol, LDA and HSE06 are each relaxed again in that functional, on its own lattice. Gaps are between the last filled and the first empty level on four k-points that include Γ, after a search for lower electronic states. Optical permittivities and Born charges are by perturbation theory, on k-points that our DFT code refines. The ions' harmonic response, the stiffness and the Berry phases are by finite differences on the k-point (¼, ¼, ¼), and in HSE06 on those four points.", "definitions": "Permittivities are relative and at fixed strain, stiffnesses are at fixed field, and piezoelectric constants are the proper ones. All are those of one domain, with no part from moving walls, hopping defects or a change of phase. Axes 1, 2 and 3 are x, y and z, which lie along or near each cell's a, b and c. In the polar phase a is the long axis, and c points along the polarisation as counted from the fluorite structure. The tetragonal phase has a cell like the fluorite's, and its fourfold axis is that of its largest shift, which is usually a. d33f is along c, with the plane across it clamped. A mean is a third of the trace. The effective polar frequency is that at which one vibration with all the Born charges' strength would give the ions' part of the permittivity. The shifts are means along axis 3, for a field or a strain along it, and linearity is tested only there. Coordinations are Hoppe's effective ones.", "known_errors": ["Mean errors of r²SCAN+rVV10 against measurements at room temperature, with marks that were set beforehand: monoclinic and polar fluorites' static permittivity, 17% on 4 values (mark 25%); bulk yttria-stabilised zirconia's static permittivity, 21% on 4 values (mark 20%) and 44% on 1 change with doping, which misses; doped tetragonal and cubic films' static permittivity, 41% on 6 values (mark 25%), which misses; yttria-stabilised zirconia's optical permittivity, 9% on 1 value (mark 10%).", "For HfO2 and its alloys alone, the sizes were off by these amounts: static permittivity −31 to +145% (8 values).", "For ZrO2 and its alloys alone, the sizes were off by these amounts: static permittivity −11 to +27% (6 values); optical permittivity +9% (1 value).", "Laboratories differ by up to about half on these permittivities. Stiffnesses, piezoelectric constants, strained films and uncompensated vacancies weren't checked against measurements.", "Against denser k-meshes, in one or two doped cells, the semilocal permittivities, stiffnesses and e33 moved by 0.2% at most, and the shears' e by under 2%, but the one k-point splits tetragonal HfO2's two equal principal values by up to 6%.", "In 16 polar cells VASP, along our DFT code's patterns of shifts, differed on average by 2.9% in the ions' part of ε33, 3.7% in e33 and 0.6% in C33.", "In 3 doped hafnias, the standard deviation between two or three quasi-random arrangements was 0 to 2% in the monoclinic phase's mean static permittivity, 1 to 5% in the polar one's, 18 to 39% in the tetragonal one's and 7 to 43% in e33.", "In 5 doped zirconias, the standard deviation between two or three quasi-random arrangements was 0 to 1% in the monoclinic phase's mean static permittivity, 1 to 10% in the polar one's, 2 to 7% in the tetragonal one's and 3 to 32% in e33."], "doubts": ["Some of these results are doubtful; see the notes after them."], "phases": {"polar orthorhombic (Pca2₁)": {"mean_static_permittivity": {"r²SCAN+rVV10": 24.5, "r²SCAN": 25.5, "PBEsol": 25.9, "LDA": 24.1, "HSE06": 24.6}, "static_permittivity_11_22_33": {"r²SCAN+rVV10": [21.5, 27.0, 25.0], "r²SCAN": [22.1, 28.5, 26.1], "PBEsol": [22.7, 29.0, 25.8], "LDA": [21.4, 27.0, 24.0], "HSE06": [21.1, 27.3, 25.3]}, "mean_optical_permittivity": {"r²SCAN+rVV10": 4.95, "r²SCAN": 4.92, "PBEsol": 5.39, "LDA": 5.4, "HSE06": 4.59}, "e33_C_per_m2": {"r²SCAN+rVV10": -1.59, "r²SCAN": -1.46, "PBEsol": -1.49, "LDA": -1.7, "HSE06": -1.44}, "e31_C_per_m2": {"r²SCAN+rVV10": -1.88, "r²SCAN": -2.26, "PBEsol": -1.8, "LDA": -1.44, "HSE06": -2.35}, "e32_C_per_m2": {"r²SCAN+rVV10": -1.71, "r²SCAN": -1.73, "PBEsol": -1.63, "LDA": -1.58, "HSE06": -1.67}, "e15_C_per_m2": {"r²SCAN+rVV10": -0.22, "r²SCAN": -0.28, "PBEsol": -0.21, "LDA": -0.14, "HSE06": -0.3}, "e24_C_per_m2": {"r²SCAN+rVV10": 0.79, "r²SCAN": 0.8, "PBEsol": 0.83, "LDA": 0.83, "HSE06": 0.7}, "d33_pm_per_V": {"r²SCAN+rVV10": -2.6, "r²SCAN": -1.9, "PBEsol": -2.5, "LDA": -3.4, "HSE06": -1.8}, "d31_pm_per_V": {"r²SCAN+rVV10": -3.5, "r²SCAN": -5.4, "PBEsol": -3.5, "LDA": -1.7, "HSE06": -6.1}, "d32_pm_per_V": {"r²SCAN+rVV10": -2.3, "r²SCAN": -2.1, "PBEsol": -2.3, "LDA": -2.3, "HSE06": -1.7}, "d15_pm_per_V": {"r²SCAN+rVV10": -2.4, "r²SCAN": -3.3, "PBEsol": -2.5, "LDA": -1.5, "HSE06": -3.7}, "d24_pm_per_V": {"r²SCAN+rVV10": 9.2, "r²SCAN": 9.5, "PBEsol": 10.3, "LDA": 9.6, "HSE06": 8.1}, "d33f_pm_per_V": {"r²SCAN+rVV10": -4.48, "r²SCAN": -4.06, "PBEsol": -4.36, "LDA": -4.84, "HSE06": -3.88}, "C11_C22_C33_GPa": {"r²SCAN+rVV10": [362, 380, 357], "r²SCAN": [332, 377, 361], "PBEsol": [349, 366, 346], "LDA": [389, 385, 354], "HSE06": [325, 387, 373]}, "C23_C13_C12_GPa": {"r²SCAN+rVV10": [126, 106, 144], "r²SCAN": [126, 96, 131], "PBEsol": [124, 107, 142], "LDA": [131, 123, 162], "HSE06": [128, 92, 128]}, "C44_C55_C66_GPa": {"r²SCAN+rVV10": [88, 89, 125], "r²SCAN": [85, 81, 119], "PBEsol": [82, 83, 118], "LDA": [87, 93, 128], "HSE06": [88, 80, 119]}, "Hill_bulk_and_shear_moduli_GPa": {"r²SCAN+rVV10": [205, 107], "r²SCAN": [197, 103], "PBEsol": [200, 101], "LDA": [217, 107], "HSE06": [197, 105]}, "gap_eV": {"r²SCAN+rVV10": 3.85, "r²SCAN": 3.9, "PBEsol": 3.38, "LDA": 3.32, "HSE06": 5.06}, "lattice_constants_A": {"r²SCAN+rVV10": [5.269, 5.057, 5.082], "r²SCAN": [5.287, 5.069, 5.099], "PBEsol": [5.26, 5.052, 5.076], "LDA": [5.214, 5.014, 5.032], "HSE06": [5.278, 5.063, 5.093]}, "what_explains_them_in_r²SCAN+rVV10": {"volume_per_cation_site_A3": 33.85, "density_g_per_cm3": 8.262, "by_element": {"Ta": {"coordination": 6.7, "bond_A": 2.05, "bader_charge_e": 3.04, "mean_born_charge_e": 6.25, "shift_against_O_pm_per_MV_per_cm": 0.75, "shift_against_O_pm_per_percent_of_strain": -1.2}, "Hf": {"coordination": 6.7, "bond_A": 2.133, "bader_charge_e": 2.73, "mean_born_charge_e": 5.27, "shift_against_O_pm_per_MV_per_cm": 0.78, "shift_against_O_pm_per_percent_of_strain": -1.08}, "Zr": {"coordination": 6.7, "bond_A": 2.145, "bader_charge_e": 2.69, "mean_born_charge_e": 5.33, "shift_against_O_pm_per_MV_per_cm": 0.87, "shift_against_O_pm_per_percent_of_strain": -1.16}, "Ba": {"coordination": 7.0, "bond_A": 2.491, "bader_charge_e": 1.54, "mean_born_charge_e": 2.92, "shift_against_O_pm_per_MV_per_cm": 0.83, "shift_against_O_pm_per_percent_of_strain": -2.94}, "O": {"coordination": 3.3, "bond_A": 2.132, "bader_charge_e": -1.35, "mean_born_charge_e": -2.64}}, "largest_shear_stress_that_the_held_shape_leaves_GPa": 0.6, "anions'_mean_polar_shift_A": 0.292, "effective_polar_frequency_per_cm": 297, "ions'_part_of_the_permittivity_33": {"linear": 20.1, "between fields of ±1 MV/cm": 20.1}, "with_the_ions_clamped": {"e33_C_per_m2": 0.64, "C33_GPa": 429}, "ions'_part_of_e33_C_per_m2": {"linear": -2.22, "between strains of ±0.5%": -2.22}}}, "tetragonal (P4₂/nmc)": {"mean_static_permittivity": {"r²SCAN+rVV10": 37.7, "r²SCAN": 40.7, "PBEsol": 39.6, "LDA": 38.0, "HSE06": 42.2}, "static_permittivity's_principal_values": {"r²SCAN+rVV10": [19.7, 43.3, 50.2], "r²SCAN": [19.3, 44.6, 58.2], "PBEsol": [21.3, 43.9, 53.5], "LDA": [25.8, 35.6, 52.7], "HSE06": [19.1, 46.7, 60.8]}, "mean_optical_permittivity": {"r²SCAN+rVV10": 4.9, "r²SCAN": 4.85, "PBEsol": 5.34, "LDA": 5.43, "HSE06": 4.53}, "Hill_bulk_and_shear_moduli_GPa": {"r²SCAN+rVV10": [149, 57]}, "gap_eV": {"r²SCAN+rVV10": 4.3, "r²SCAN": 4.32, "PBEsol": 3.84, "LDA": 3.65, "HSE06": 5.49}, "lattice_constants_A": {"r²SCAN+rVV10": [5.264, 5.095, 5.097], "r²SCAN": [5.309, 5.101, 5.114], "PBEsol": [5.25, 5.09, 5.092], "LDA": [5.119, 5.063, 5.057], "HSE06": [5.309, 5.092, 5.111]}, "share_of_Hf_and_Zr_with_eight_bonds_of_those_that_vacancies_allow": {"r²SCAN+rVV10": 0.52, "r²SCAN": 0.45, "PBEsol": 0.45, "LDA": 0.48, "HSE06": 0.38}, "what_explains_them_in_r²SCAN+rVV10": {"volume_per_cation_site_A3": 34.17, "density_g_per_cm3": 8.185, "by_element": {"Ta": {"coordination": 5.3, "bond_A": 1.961, "bader_charge_e": 3.0, "mean_born_charge_e": 6.15, "shift_against_O_pm_per_MV_per_cm": 1.91}, "Hf": {"coordination": 6.4, "bond_A": 2.127, "bader_charge_e": 2.73, "mean_born_charge_e": 5.28, "shift_against_O_pm_per_MV_per_cm": 2.2}, "Zr": {"coordination": 6.4, "bond_A": 2.144, "bader_charge_e": 2.69, "mean_born_charge_e": 5.38, "shift_against_O_pm_per_MV_per_cm": 1.85}, "Ba": {"coordination": 7.9, "bond_A": 2.541, "bader_charge_e": 1.54, "mean_born_charge_e": 2.87, "shift_against_O_pm_per_MV_per_cm": 2.42}, "O": {"coordination": 3.1, "bond_A": 2.124, "bader_charge_e": -1.35, "mean_born_charge_e": -2.65}}, "largest_shear_stress_that_the_held_shape_leaves_GPa": 0.9, "anions'_mean_tetragonal_shift_along_a_b_c_A": [0.31, 0.08, 0.01], "effective_polar_frequency_per_cm": 228, "ions'_part_of_the_permittivity_33": {"linear": 45.1, "between fields of ±1 MV/cm": 47.7}}}, "monoclinic (P2₁/c)": {"mean_static_permittivity": {"r²SCAN+rVV10": 19.8, "r²SCAN": 20.4, "PBEsol": 20.7, "LDA": 19.5, "HSE06": 20.0}, "static_permittivity's_principal_values": {"r²SCAN+rVV10": [15.8, 21.0, 22.5], "r²SCAN": [16.4, 21.7, 23.2], "PBEsol": [16.6, 21.8, 23.8], "LDA": [15.7, 20.5, 22.4], "HSE06": [16.3, 21.1, 22.6]}, "mean_optical_permittivity": {"r²SCAN+rVV10": 4.81, "r²SCAN": 4.77, "PBEsol": 5.21, "LDA": 5.23, "HSE06": 4.44}, "Hill_bulk_and_shear_moduli_GPa": {"r²SCAN+rVV10": [170, 94]}, "gap_eV": {"r²SCAN+rVV10": 3.81, "r²SCAN": 3.79, "PBEsol": 3.3, "LDA": 3.29, "HSE06": 4.91}, "lattice_constants_A": {"r²SCAN+rVV10": [5.273, 5.122, 5.224], "r²SCAN": [5.314, 5.149, 5.22], "PBEsol": [5.282, 5.126, 5.211], "LDA": [5.224, 5.078, 5.178], "HSE06": [5.322, 5.156, 5.202]}, "what_explains_them_in_r²SCAN+rVV10": {"angles_deg": [90.0, 90.0, 98.8], "volume_per_cation_site_A3": 34.86, "density_g_per_cm3": 8.025, "by_element": {"Ta": {"coordination": 6.7, "bond_A": 2.047, "bader_charge_e": 3.04, "mean_born_charge_e": 6.21, "shift_against_O_pm_per_MV_per_cm": 0.58}, "Hf": {"coordination": 6.7, "bond_A": 2.128, "bader_charge_e": 2.72, "mean_born_charge_e": 5.22, "shift_against_O_pm_per_MV_per_cm": 0.56}, "Zr": {"coordination": 6.7, "bond_A": 2.142, "bader_charge_e": 2.68, "mean_born_charge_e": 5.28, "shift_against_O_pm_per_MV_per_cm": 0.6}, "Ba": {"coordination": 6.7, "bond_A": 2.478, "bader_charge_e": 1.54, "mean_born_charge_e": 2.89, "shift_against_O_pm_per_MV_per_cm": 0.56}, "O": {"coordination": 3.3, "bond_A": 2.13, "bader_charge_e": -1.34, "mean_born_charge_e": -2.62}}, "largest_shear_stress_that_the_held_shape_leaves_GPa": 0.7, "effective_polar_frequency_per_cm": 335, "ions'_part_of_the_permittivity_33": {"linear": 16.0, "between fields of ±1 MV/cm": 16.0}}}}, "changes": {"from": "Hf0.5Zr0.5O2, stress-free", "the polar phase's mean static permittivity": {"r²SCAN+rVV10": 1.6, "r²SCAN": 1.9, "PBEsol": 1.7, "LDA": 1.4, "HSE06": 1.9, "methods_agree_on_the_sign": "yes"}, "the polar phase's e33, in C/m²": {"r²SCAN+rVV10": -0.07, "r²SCAN": -0.09, "PBEsol": -0.05, "LDA": -0.09, "HSE06": -0.09, "methods_agree_on_the_sign": "yes"}, "the polar phase's d33 with its plane clamped, in pm/V": {"r²SCAN+rVV10": -0.6, "r²SCAN": -0.58, "PBEsol": -0.54, "LDA": -0.68, "HSE06": -0.56, "methods_agree_on_the_sign": "yes"}, "the tetragonal phase's mean static permittivity": {"r²SCAN+rVV10": -22.5, "r²SCAN": -36.6, "PBEsol": -23.8, "LDA": -8.2, "HSE06": -20.7, "methods_agree_on_the_sign": "yes"}, "the monoclinic phase's mean static permittivity": {"r²SCAN+rVV10": 1.3, "r²SCAN": 1.6, "PBEsol": 1.3, "LDA": 1.0, "HSE06": 1.9, "methods_agree_on_the_sign": "yes"}}, "r²SCAN+rVV10_structure_of_the_polar_phase": {"cell_A": [[10.538, 0.0, 0.0], [0.0, 10.115, 0.0], [0.0, 0.0, 10.164]], "fractional_positions": {"Ta": "0.9832 0.9919 0.9982; 0.4834 0.4863 0.5009", "Hf": "0.9847 0.9876 0.5005; 0.0212 0.7566 0.2482; 0.9860 0.4875 0.4947; 0.0156 0.2606 0.7511; 0.7346 0.7578 0.4921; 0.7365 0.2544 0.5002; 0.5124 0.7673 0.7571; 0.5154 0.7564 0.2489; 0.4835 0.4902 0.0005; 0.5133 0.2535 0.7473; 0.2667 0.9911 0.2512; 0.2362 0.7591 0.0020; 0.2346 0.7574 0.5007; 0.2359 0.2594 0.9958", "Zr": "0.0188 0.7601 0.7514; 0.9869 0.4903 0.0031; 0.0138 0.2573 0.2506; 0.7630 0.9897 0.7492; 0.7672 0.9921 0.2507; 0.7331 0.7614 0.0045; 0.7684 0.4938 0.2518; 0.7368 0.2604 0.9970; 0.4828 0.9951 0.0057; 0.4850 0.9870 0.4999; 0.5180 0.2590 0.2492; 0.2647 0.9941 0.7502; 0.2652 0.4945 0.7499; 0.2666 0.4903 0.2500; 0.2320 0.2549 0.5010", "Ba": "0.7545 0.5022 0.7477", "O": "0.8688 0.8639 0.8808; 0.8830 0.8492 0.6238; 0.8686 0.8520 0.3715; 0.8940 0.8629 0.1230; 0.9553 0.6018 0.8356; 0.8234 0.5894 0.5221; 0.9466 0.5818 0.3017; 0.8167 0.5909 0.0658; 0.8850 0.3392 0.8846; 0.8921 0.3422 0.6121; 0.8668 0.3515 0.3717; 0.8830 0.3542 0.1272; 0.9401 0.0837 0.8238; 0.8178 0.0832 0.5652; 0.9360 0.0870 0.3200; 0.8212 0.0850 0.0638; 0.6120 0.9192 0.8762; 0.6311 0.8839 0.6249; 0.6169 0.8929 0.3745; 0.6333 0.8938 0.1287; 0.6774 0.7015 0.8295; 0.5691 0.6429 0.5664; 0.6860 0.6675 0.3082; 0.5631 0.6597 0.0710; 0.5981 0.3718 0.8864; 0.6113 0.3802 0.6053; 0.6143 0.3997 0.3731; 0.6364 0.3966 0.1252; 0.6911 0.1664 0.8080; 0.5716 0.1469 0.5727; 0.6868 0.1609 0.3213; 0.5730 0.1567 0.0761; 0.3672 0.8584 0.8765; 0.3818 0.8521 0.6238; 0.3665 0.8528 0.3740; 0.3815 0.8550 0.1264; 0.4420 0.5887 0.8183; 0.3241 0.5853 0.5615; 0.4397 0.5857 0.3259; 0.3176 0.5901 0.0715; 0.3605 0.3586 0.8731; 0.3826 0.3583 0.6229; 0.3694 0.3570 0.3778; 0.3856 0.3550 0.1240; 0.4287 0.0945 0.8248; 0.3203 0.0907 0.5729; 0.4339 0.0891 0.3191; 0.3145 0.0934 0.0734; 0.1143 0.8991 0.8813; 0.1351 0.8936 0.6245; 0.1187 0.8916 0.3757; 0.1327 0.8996 0.1232; 0.1972 0.6700 0.8177; 0.0731 0.6538 0.5719; 0.1889 0.6603 0.3205; 0.0750 0.6610 0.0731; 0.1206 0.3980 0.8739; 0.1345 0.3912 0.6249; 0.1182 0.3916 0.3733; 0.1363 0.3860 0.1243; 0.1835 0.1620 0.8189; 0.0700 0.1518 0.5707; 0.1836 0.1579 0.3190; 0.0629 0.1507 0.0618"}}, "notes_on_the_results": {"doubts": ["In every method the tetragonal cell has distorted with the cell's own period, and only 38 to 52% of the Hf and Zr that could have eight bonds keep them. That can halve its permittivity."]}, "run_times": ["one phase's search with PET-MAD, and its r²SCAN+rVV10 relaxations in our DFT code, 6 runs (96 atoms): 175 to 1,219 s each on 8 vCPUs (AMD EPYC, Intel Xeon).", "r²SCAN+rVV10 relaxations and responses to fields and strains, for 3 phases, in our DFT code (96 atoms): 3,160 s on 16 vCPUs (AMD EPYC).", "the phases relaxed again in r²SCAN, in our DFT code, with steps from PET-MAD (96 atoms): 189 s on 8 vCPUs (AMD EPYC).", "r²SCAN relaxations and responses to fields and strains, for 3 phases, in our DFT code (96 atoms): 3,320 s on 16 vCPUs (Intel Xeon).", "the phases relaxed again in PBEsol, in our DFT code, with steps from PET-MAD (96 atoms): 145 s on 8 vCPUs (Intel Xeon).", "PBEsol relaxations and responses to fields and strains, for 3 phases, in our DFT code (96 atoms): 1,187 s on 16 vCPUs (Intel Xeon).", "the phases relaxed again in LDA, in our DFT code, with steps from PET-MAD (96 atoms): 495 s on 8 vCPUs (Intel Xeon).", "LDA relaxations and responses to fields and strains, for 3 phases, in our DFT code (96 atoms): 1,187 s on 16 vCPUs (AMD EPYC).", "HSE06 relaxations and responses to fields and strains, for 3 phases, in our DFT code (96 atoms): 513 s on one H100."]}